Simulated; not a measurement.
{"formula": "Sc2Po3", "space_group": "C2/m", "property": "electric field gradients and quadrupole couplings", "method": {"name": "r²SCAN+rVV10", "program": "dft", "known_error": "In our tests on 74 crystals, 83 quadrupole couplings of various elements lay typically 10% from the measured ones, and within 25% four times in five, though small ones can be far off."}, "notes": ["The gradients are for atoms at rest. Vzz is the tensor's principal value of largest size. A coupling is the size of eQVzz/h, for the isotope's tabulated quadrupole moment Q (Stone, IAEA, INDC(NDS)-0833, 2021). A site's number counts its element's sites in the structure's order.", "Spin–orbit coupling is left out, which can move the gradients at and beside Po. In our tests it moved some heavy elements' by next to nothing, and Bi's in Bi₂Se₃ by over half.", "We haven't compared a gradient at Po1 and Po2 with measurement, so the known error doesn't cover it.", "The remaining notes are on the crystal's structure and ground state.", "Nearly all the compounds of Po from which the hull is built are copies of like elements' compounds, so a missing competing phase is likelier than usual."], "caution": "The crystal's structure or ground state is in some doubt; see the notes after the results.", "structure": {"cell": {"a": 7.293, "b": 12.627, "c": 7.343, "beta": 109.58}, "sites": [["Sc", "2a", 0, 0, 0], ["Sc", "2d", 0, 0.5, 0.5], ["Sc", "4g", 0, 0.3371, 0], ["Po", "4i", 0.2424, 0, 0.7402], ["Po", "8j", 0.249, 0.3318, 0.7459]], "relaxed_in": "r²SCAN+rVV10", "starting_structure": "a guess, made by putting other elements into another crystal's structure, with its cell estimated from like compounds, by learned potentials and a fit to DFT's volumes"}, "values": {"sites": {"Sc1": {"Vzz_1e21_V_per_m2": 2.05, "asymmetry": 0.02, "Vzz_axis": "towards a neighbouring Po", "isotope": "45Sc", "quadrupole_coupling_size_MHz": 10.9, "highest_NQR_line_MHz": 2.34}, "Sc2": {"Vzz_1e21_V_per_m2": 0.59, "asymmetry": 0.12, "Vzz_axis": "at 54° to its shortest bond (to Po)", "isotope": "45Sc", "quadrupole_coupling_size_MHz": 3.15, "highest_NQR_line_MHz": 0.674}, "Sc3": {"Vzz_1e21_V_per_m2": -1.06, "asymmetry": 0.67, "Vzz_axis": "towards a neighbouring Po", "isotope": "45Sc", "quadrupole_coupling_size_MHz": 5.63, "highest_NQR_line_MHz": 1.15}, "Po1": {"Vzz_1e21_V_per_m2": 6.73, "asymmetry": 0.01}, "Po2": {"Vzz_1e21_V_per_m2": 6.84, "asymmetry": 0.18}}}, "ground_state": {"method": "r²SCAN+rVV10", "program": "dft", "energy_above_hull_meV_per_atom": 0, "magnetic_order": "none"}, "notes_on_the_results": {"notes": ["At Po1 and Po2, a coarser mesh of k-points may change the gradient by up to a quarter, or by 0.04 × 10²¹ V/m² where it is small.", "The remaining notes are on the crystal's structure and ground state.", "The ground state's bands, in r²SCAN+rVV10, touch or overlap only slightly, and that functional can close a real gap.", "Spin–orbit coupling takes the ground state's density of states at the Fermi level from 0.02 to 0.17 per eV per atom."]}, "run_times": {"this_property": ["r²SCAN+rVV10 single point with electric field gradients, 2 runs (10 atoms): 42 s (600 k-points) and 90 s (11×11×11 k-mesh) on 16 vCPUs (Intel Xeon)."]}}